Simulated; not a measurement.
{"formula": "La2MnVO6", "space_group": "P2_1/c", "property": "Bader charges", "method": {"name": "r²SCAN+U (U = 1.7 eV on Mn and 1 eV on V), with Bader's analysis of the density", "program": "our DFT code", "known_error": "In our tests on over 100 crystals, our DFT code's and VASP's mean charges of an element differed by 0.01 e in the median, and by about 0.3 e at most, in perchlorates, where our DFT code's match a calculation with all the electrons."}, "notes": ["A Bader charge is not an oxidation state: in a salt it's usually smaller, and in an alloy it also counts how the atoms share the space.", "Our own script averages the atoms' charges, and gives any maximum of the density on a bond between two like atoms of a non-metal or metalloid to those atoms.", "The remaining notes are on the crystal's structure and ground state.", "In our tests on oxides, the gap in r²SCAN with a U missed measured ones by 0.5 eV on average, and was about as often too wide as too narrow.", "r²SCAN+U can choose the wrong magnetic order, or give one to a crystal that really has none."], "caution": "The crystal's structure or ground state is in some doubt; see the notes after the results.", "values": {"mean_charges_e": {"La": 2.15, "Mn": 1.56, "V": 2.17, "O": -1.34}, "mean_basin_volumes_Å3": {"La": 17.6, "Mn": 8.9, "V": 6.8, "O": 12.3}}, "structure": {"cell": {"a": 5.586, "b": 5.614, "c": 9.73, "beta": 125.02}, "sites": [["La", "4e", 0.2559, 0.0416, 0.7485], ["Mn", "2a", 0, 0, 0], ["V", "2d", 0.5, 0, 0.5], ["O", "4e", 0.1749, 0.0207, 0.2598], ["O", "4e", 0.2614, 0.6969, 0.0438], ["O", "4e", 0.3537, 0.2248, 0.0466]], "relaxed_in": "r²SCAN+U (U = 1.7 eV on Mn and 1 eV on V)", "starting_structure": "a calculated one from the Materials Project"}, "ground_state": {"method": "r²SCAN+U", "program": "our DFT code", "energy_above_hull_meV_per_atom": 0, "magnetic_order": "ferromagnetic", "kind_of_order_is_decided_in_this_method": false}, "notes_on_the_results": {"notes": ["The remaining notes are on the crystal's structure and ground state.", "The magnetic order is undecided, since the lowest states are too close to rank with confidence.", "The gap depends on the order: in r²SCAN+U and on the same k-points, another state, with opposed spins and no net moment, has a gap that is 0.09 eV wider."]}, "run_times": {"this_property": ["Our DFT code, r²SCAN+U single point with Bader charges (20 atoms, 150 k-points, spin-polarised): 68 s on 16 vCPUs (AMD EPYC)."]}}